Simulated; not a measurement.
{"property": "capture of carriers at a defect's level", "host": "zinc-blende InP", "formula": "InP", "space_group": "F-43m", "defect": "W on a site of In", "symbol": "W_In", "level": "(+1/0)", "series": ["Capture at the levels of W_In in zinc-blende InP", "Capture at the (+1/0) level of W_In in zinc-blende InP, alone and with a neighbouring defect", "Capture at the (+1/0) level of defects on a site of In in zinc-blende InP", "Capture at the (+1/0) level of W on a cation's site, in several hosts"], "method": "Every value is calculated by DFT, and not measured, in our plane-wave PAW DFT code. Each is under its method's name: the screened hybrid HSE06; DD-r²SCAN, which is r²SCAN with a share of 1/ε∞ = 0.103 of unscreened exact exchange; the middle-range hybrid HISS; or plain r²SCAN, whose gap is too narrow. The cell has 216 sites, on r²SCAN's lattice, with one mean-value k-point and smooth cutoffs centred on 330 eV (HSE06 and HISS) and 360 eV (DD-r²SCAN and r²SCAN). Each charge's start came from a search of many sites, shapes and spins in r²SCAN and HSE06. HSE06 relaxed those starts. To find two states that a downhill path joins, one charge's structure is then given the other charge and relaxed. Each method relaxed both states at those spins, and followed each along the line through the minima, with closed shells kept unpolarised. Lower electronic states were searched for at both minima's structures, and not at the other points. The points take a looser SCF tolerance than the default, which moved a test's energy by under 0.2 meV. Where the carrier leaves its orbital on the defect, the difference of the two curves is extended as a straight line. Levels have Kumagai and Oba's correction (Phys. Rev. B 89, 195205), and count from that method's own band edges. The ions beyond the cell are added, as a second vibration that a point charge displaces, to the relaxation energies, Huang–Rhys factors, light, barriers and cross-sections. Cross-sections follow Alkauskas, Yan and Van de Walle (Phys. Rev. B 90, 075202), on each method's anharmonic curves. All take HSE06's electron–phonon coupling with the bands within 26 meV of the edge, uncorrected for the cell's charge, and a point charge's Sommerfeld factor at HSE06's harmonic mean mass. That analysis is by our own code. There is no spin–orbit coupling, dispersion term, vibrational entropy or narrowing of the gap by vibrations.", "lab_check": {"result": "This kind missed most of the marks that were set before it was compared with measurements. Only its levels passed. The figures are HSE06's, mostly for Si, Ge and GaN, and no gate oxide or silicon nitride was checked.", "levels": "Passed in HSE06 and DD-r²SCAN, and missed in the other two. 55 of 57 were found, and missed by 0.13 eV on average (10% of the gap), and by up to 0.67. DD-r²SCAN's missed by 0.13, HISS's by 0.18 and r²SCAN's by 0.28. Differences within a host missed by 0.14 eV, which is 90% of their mean size, though those over 0.2 eV had the right sign in 93% of pairs. The only three in oxides (Ga₂O₃ and ZnO) were all about 0.4 eV too shallow (34 to 71% of their depth). HSE06's gaps of GaN and AlN are 8% too narrow, and the other hybrids' 5 to 16% too wide. Oxides' gaps may be further off.", "relaxation_energies": "Missed. 20 were too large by 0.17 eV on average (53% of the measured mean), as an offset and not a factor, and the other hybrids' were larger still. In GaN about 0.07 eV of that comes from how the measured ones are defined. Changes within a host were good to 28%, and those over 0.1 eV had the right sign in 96% of pairs. Ten phonon energies were 37% too low, largely as they leave out the ions beyond the cell.", "light": "Missed. All 16 energies were too low, by 0.45 eV on average (17%; DD-r²SCAN's missed by 12% and HISS's by 11%) and by up to 1.3 in ZnO, though changes over 0.2 eV within a host all had the right sign. Ten widths in GaN were within 11% on average, but their order was unreliable.", "cross_sections": "Missed badly. 30 of 44 got a value. The 16 that release under three times their relaxation energy were off by a median factor of 10, and by up to 10⁵. The other 14 were off by a median factor of about 6,000, and by up to 10¹⁰ or more, nearly all too low, as were all 7 at attractive centres.", "barriers": "Missed. The cross-sections' own had a value for only 11, which missed by 0.02 eV on average, or as much as their size. Of the 16 classical barriers on the curves, 8 were under 0.1 eV, and the rest were 0.12 to 2.3 eV. So a high barrier or a small cross-section here doesn't show that the real capture is slow."}, "known_error": "A random sample, of 69 levels of 25 defects, was repeated in HSE06 in a cell about twice as large, at one k-point. In gaps over 2 eV the levels moved by 0.3% of the gap on average, the relaxation energies by 1.5% of their mean and the barriers by 5% of theirs. In narrower gaps those were 1.3%, 7% and 27%, the last mostly in a few cases. Cross-sections typically moved under twofold, but at worst by over 10⁵ (in Ge). By the later, fuller set of those repeats, about one in nine distances between the minima, and one in seven Huang–Rhys factors, moved by 10% or more. Searching 26 crossings in all coordinates changed their barriers by about 20% of their mean, and lowered 5 by over 0.1 eV. In a small cell, VASP's HSE06 repeated 172 sums of the two relaxation energies to 0.3% of their mean in the wider gaps, and to 0.5% in the narrower. In one more it ended in another electronic state, and was 55% higher. A barrier that rests on an extended curve is rough. Searching 47 defects again, with three times the random moves, found a state that was over 0.1 eV lower at 5 of their 154 stable charges (3%), all in oxides.", "definitions": "Q is the mass-weighted distance along the straight line from the higher charge's minimum (x = 0) to the lower's (x = 1). A charge's relaxation energy is its energy at the other's structure above its own minimum. Its phonon energy is from the cell's curvature along Q about that minimum, and its Huang–Rhys factor counts the phonons in its relaxation. A barrier on the curves is the least classical energy at which the two states meet, with the carrier at its band's edge. Tunnelling or a crossing off the line can make a real activation energy far lower, and a repulsive centre's field adds to it. Marcus's is (released − λ)²/4λ, for the mean relaxation energy λ, where the two are within twofold. A capture is inverted if it releases more than the final charge's relaxation energy. Light's energies are vertical ones, between the level and that band's edge. They're given where they lie in the gap and both charges keep the carrier on the defect, and don't show that it glows. A width is at half height, for a Gaussian. It takes one vibration along the line for all those in the cell, and so is narrower than they would give wherever soft and stiff ones both take part. A cross-section is for direct capture by many phonons alone, into one final structure, and is the coefficient over √(3kT/m), with the density-of-states mass. It leaves out capture through excited or hydrogen-like states, other vibrations, Auger capture and light, so a real one can be far larger. The carrier is taken to be in its band, though many oxides trap holes by themselves. A host's atom between the sites, with an empty site beside it, has sometimes just swung aside by about 1 Å, with its bonds whole. A small v is a vacancy.", "notes_with_values_in_HSE06_unless_they_name_another_method": ["Some of these results are doubtful; see the notes after them."], "band_gap_eV": {"HSE06": 1.35, "DD-r²SCAN": 1.48, "HISS": 1.73, "r²SCAN": 1.03}, "level_above_valence_band_eV": {"HSE06": 1.19, "DD-r²SCAN": 1.26, "HISS": 1.38, "r²SCAN": 0.98}, "distance_between_the_minima_u½Å": {"HSE06": 1.36, "DD-r²SCAN": 1.36, "HISS": 1.39, "r²SCAN": 1.3}, "longest_move_of_an_atom_Å": {"HSE06": 0.04, "DD-r²SCAN": 0.04, "HISS": 0.04, "r²SCAN": 0.04}, "part_of_each_relaxation_energy_from_ions_beyond_the_cell_eV": 0.03, "states": [{"charge": 1, "net_spin_μB": 2, "structure_in_HSE06": "One W lies on a 4-fold site of In, with 4 P at 2.38 Å.", "relaxation_energy_eV": {"HSE06": 0.09, "DD-r²SCAN": 0.09, "HISS": 0.1, "r²SCAN": 0.08}, "phonon_energy_meV": {"HSE06": 17, "DD-r²SCAN": 17, "HISS": 18, "r²SCAN": 17}, "Huang_Rhys_factor": {"HSE06": 4.5, "DD-r²SCAN": 4.4, "HISS": 4.8, "r²SCAN": 4.1}}, {"charge": 0, "net_spin_μB": 1, "structure_in_HSE06": "One W lies on a 4-fold site of In, with 4 P at 2.38 Å.", "relaxation_energy_eV": {"HSE06": 0.09, "DD-r²SCAN": 0.09, "HISS": 0.1, "r²SCAN": 0.09}, "phonon_energy_meV": {"HSE06": 17, "DD-r²SCAN": 17, "HISS": 18, "r²SCAN": 17}, "Huang_Rhys_factor": {"HSE06": 4.4, "DD-r²SCAN": 4.4, "HISS": 4.8, "r²SCAN": 4.1}}], "electron_capture": {"reaction": "W_In(+1) + e⁻ → W_In(0)", "centre": "attractive", "energy_released_eV": {"HSE06": 0.16, "DD-r²SCAN": 0.22, "HISS": 0.34, "r²SCAN": 0.05}, "barrier_rests_on_an_extended_curve_in": "DD-r²SCAN", "barrier_on_the_curves_eV": {"HSE06": 0.01, "DD-r²SCAN": 0.05, "HISS": 0.14, "r²SCAN": 0.0}, "Marcus's_barrier_eV": {"HSE06": 0.01, "DD-r²SCAN": 0.05, "HISS": 0.14, "r²SCAN": 0.0}, "emitted_light_eV": {"HSE06": 0.06, "DD-r²SCAN": 0.13, "HISS": 0.24}, "its_width_at_0_K_eV": {"HISS": 0.12}, "absorbed_light_that_frees_the_carrier_eV": {"HSE06": 0.25, "DD-r²SCAN": 0.32, "HISS": 0.45, "r²SCAN": 0.14}, "doubts_on_the_cross_section": "The coupling along the line is very weak, as it is where symmetry forbids it, so other vibrations, or a band just past the edge, may carry the capture. An attractive centre often captures much faster through its hydrogen-like states.", "direct_multiphonon_cross_section_at_300_K_cm²": {"HSE06": 3.8e-20, "DD-r²SCAN": 1.7e-20, "HISS": 1.6e-21, "r²SCAN": 2.1e-20}, "its_range_among_the_hybrids_in_decades": 1.4, "in_HSE06": {"coupling_eV_per_u½Å": 0.0, "coupling_taken_at": "W_In(0)", "Sommerfeld_factor_at_300_K": 3.8, "coefficient_at_300_K_cm³_per_s": 1.5e-12, "cross_section_cm²": {"150 K": 6.4e-20, "450 K": 2.6e-20}, "its_activation_energy_near_300_K_eV": -0.02}}, "hole_capture": {"reaction": "W_In(0) + h⁺ → W_In(+1)", "centre": "neutral", "energy_released_eV": {"HSE06": 1.19, "DD-r²SCAN": 1.26, "HISS": 1.38, "r²SCAN": 0.98}, "barrier_on_the_curves_eV": {"HSE06": "over 2.5", "DD-r²SCAN": "over 2.5", "HISS": "over 2.5", "r²SCAN": "over 2.5"}, "Marcus's_barrier_eV": {"HSE06": "over 2.5", "DD-r²SCAN": "over 2.5", "HISS": "over 2.5", "r²SCAN": 2.35}, "emitted_light_eV": {"HSE06": 1.1, "DD-r²SCAN": 1.16, "HISS": 1.28, "r²SCAN": 0.89}, "its_width_at_0_K_eV": {"HSE06": 0.11, "DD-r²SCAN": 0.11, "HISS": 0.12, "r²SCAN": 0.11}, "absorbed_light_that_frees_the_carrier_eV": {"HSE06": 1.29, "DD-r²SCAN": 1.35, "HISS": 1.49}, "doubts_on_the_cross_section": "In HSE06 the capture releases over three times its relaxation energy, where one vibration gives far too little, and other routes usually take over. The coupling along the line is very weak, as it is where symmetry forbids it, so other vibrations, or a band just past the edge, may carry the capture. The coupling is that of one of several orbitals of nearly the same energy, so the carrier's own may differ.", "direct_multiphonon_cross_section_at_300_K_cm²": {"HSE06": "under 1e-24", "DD-r²SCAN": "under 1e-24", "HISS": "under 1e-24", "r²SCAN": "under 1e-24"}, "in_HSE06": {"coupling_eV_per_u½Å": 0.0003, "coupling_taken_at": "W_In(+1)", "Sommerfeld_factor_at_300_K": 1.0}}, "agreement_between_methods": {"the_level_lies": {"in the gap's upper half": "HSE06, DD-r²SCAN, HISS and r²SCAN"}, "the_lower_barrier_on_the_curves_is": {"the electron's": "HSE06, DD-r²SCAN, HISS and r²SCAN"}, "the_electron's_capture_is": {"inverted": "HSE06, DD-r²SCAN and HISS", "not inverted": "r²SCAN"}, "the_hole's_capture_is": {"inverted": "HSE06, DD-r²SCAN, HISS and r²SCAN"}, "range_of_λ_among_the_hybrids_as_percent_of_its_mean": 11}, "atoms_in_HSE06": {"orbital_that_takes_the_carrier": "By Löwdin's projections at x = 0.5 and one k-point, which can make like atoms differ, it has 64% on W1 (mostly d), and 2% on the half of the atoms that is furthest from the defect.", "bonds_and_near_distances_that_change_most_Å_from_+1_to_0": ["In8–P1 2.625 → 2.593", "In7–P1 2.625 → 2.594", "In2–P3 2.623 → 2.593", "In1–P2 2.623 → 2.593", "In4–P4 2.623 → 2.593", "In5–P4 2.623 → 2.593"], "columns": "atom | place at x = 0, in Å from the defect's middle | move to x = 1, in Å | moments at x = 0 and 1, in μB | Bader charges likewise", "nearest_atoms": ["W1 | 0.00 0.00 0.00 | 0.00 0.00 0.00 | 1.40 0.70 | 1.17 1.05", "P1 | -1.38 1.38 -1.38 | 0.00 0.00 0.00 | 0.03 0.02 | -0.97 -0.97", "P2 | -1.38 -1.37 1.37 | 0.01 0.01 0.00 | 0.03 0.02 | -0.97 -0.96", "P3 | 1.37 -1.37 -1.38 | 0.00 0.01 0.01 | 0.03 0.02 | -0.97 -0.96", "P4 | 1.37 1.38 1.37 | 0.00 -0.01 0.00 | 0.03 0.02 | -0.97 -0.96", "In1 | 0.02 -2.94 2.94 | -0.03 0.01 -0.01 | 0.02 0.01 | 0.98 0.96", "In2 | 2.94 -2.94 0.02 | -0.01 0.01 -0.03 | 0.02 0.01 | 0.98 0.96", "In3 | -0.03 -2.94 -2.95 | 0.03 0.02 0.02 | 0.02 0.01 | 0.98 0.96", "In4 | -0.03 2.95 2.94 | 0.03 -0.02 -0.02 | 0.02 0.01 | 0.98 0.96", "In5 | 2.94 2.95 -0.03 | -0.02 -0.02 0.03 | 0.02 0.01 | 0.98 0.96", "In6 | -2.95 -2.94 -0.03 | 0.02 0.02 0.03 | 0.02 0.01 | 0.98 0.96", "In7 | -2.94 2.95 0.02 | 0.01 -0.02 -0.03 | 0.02 0.01 | 0.98 0.96", "In8 | 0.02 2.95 -2.94 | -0.03 -0.01 0.02 | 0.02 0.01 | 0.98 0.96"]}, "curves_in_HSE06": {"columns": "x | Q in u½Å | the cell's energy in eV above its own minimum, of W_In(+1) | of W_In(0). Brackets mark a point that the curve leaves out, as one charge's electrons are changing their state there or before it, and a dash one that wasn't obtained.", "points": ["-6.84 | -9.31 | 2.583 | (3.178)", "-4.92 | -6.70 | 1.386 | 2.071", "-3.15 | -4.29 | 0.588 | 1.056", "-1.48 | -2.02 | 0.135 | 0.392", "0.00 | 0.00 | 0.000 | 0.065", "0.25 | 0.34 | 0.004 | 0.037", "0.50 | 0.68 | 0.016 | 0.016", "0.75 | 1.02 | 0.036 | 0.004", "1.00 | 1.36 | 0.064 | 0.000", "2.45 | 3.34 | 0.397 | 0.145", "3.94 | 5.37 | 1.053 | 0.611", "5.40 | 7.36 | 2.035 | 1.412", "6.90 | 9.40 | 3.414 | 2.613"]}, "host_crystal": {"primitive_cell_Å": ["2.9534 -2.9534 0.0000", "-2.9534 0.0000 -2.9533", "2.9534 2.9534 0.0000"], "supercell_matrix": [[-3, -6, -3], [-3, 0, 3], [-3, 0, -3]], "nearest_image_Å": 17.7, "means_over_directions_in_r²SCAN": {"optical_permittivity": 9.74, "static_permittivity": 12.7, "mean_longitudinal_optical_phonon_meV": 42}, "masses_of_one_band_and_valley_in_HSE06": {"electron": {"density_of_states": 0.081, "harmonic_mean": 0.081}, "hole": {"density_of_states": 0.68, "harmonic_mean": 0.17}}}, "notes_on_the_results": {"notes_with_values_in_HSE06_unless_they_name_another_method": ["In this host bonds that should be equal can come out slightly unequal. "]}, "run_times": ["HSE06 relaxation and search for lower electronic states in our DFT code, 3 runs (216 atoms): 37 to 114 s each on one H100.", "HSE06 in our DFT code: both charges' relaxations, the points of both curves, and the searches for lower electronic states (216 atoms): 536 s on one H100.", "HSE06 relaxation of the perfect supercell, and band edges in the primitive cell, in our DFT code (216 atoms): 14 s on one H100.", "HSE06 electron–phonon couplings with the band edges in our DFT code (216 atoms): 392 s on one H100.", "DD-r²SCAN in our DFT code: both charges' relaxations, the points of both curves, and the searches for lower electronic states (216 atoms): 835 s on one H100.", "DD-r²SCAN relaxation of the perfect supercell, and band edges in the primitive cell, in our DFT code (216 atoms): 21 s on one H200.", "HISS in our DFT code: both charges' relaxations, the points of both curves, and the searches for lower electronic states (216 atoms): 772 s on one H100.", "HISS relaxation of the perfect supercell, and band edges in the primitive cell, in our DFT code (216 atoms): 26 s on one H100.", "r²SCAN in our DFT code: both charges' relaxations, the points of both curves, and the searches for lower electronic states (216 atoms): 2,925 s on 32 vCPUs (Intel Xeon).", "r²SCAN relaxation of the perfect supercell, and band edges in the primitive cell, in our DFT code (216 atoms): 27 s on 32 vCPUs (AMD EPYC)."]}